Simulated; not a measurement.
{"formula": "ScTi2", "space_group": "Cmcm", "property": "a calculation that gave no result", "of": {"calculation": "magnetocrystalline anisotropy", "settings": {"functional": "r2SCAN", "self-consistent": false}}, "method": {"name": "magnetocrystalline anisotropy, for the crystal as relaxed in r²SCAN", "program": "dft"}, "caution": "The crystal's structure or ground state is in some doubt; see the notes after the results.", "structure": {"cell": {"a": 9.68, "b": 5.122, "c": 4.778}, "sites": [["Sc", "4c", 0, 0.1948, 0.25], ["Ti", "8g", 0.1823, 0.6677, 0.25]], "relaxed_in": "r²SCAN", "starting_structure": "a calculated one from the Open Quantum Materials Database"}, "ground_state": {"method": "r²SCAN", "program": "dft", "energy_above_hull_meV_per_atom": 58, "magnetic_order": "antiferromagnetic"}, "notes_on_the_results": {"notes": ["The anisotropy is not settled, since the spins' response to spin–orbit coupling could not be solved.", "The remaining notes are on the crystal's structure and ground state.", "Only some starts reach its moments, and DFT often gives such a metal moments that the real one lacks, so this one's may not be real."]}, "run_times": {"this_calculation": ["r²SCAN single point with force-theorem magnetic anisotropy, stopped by an error (6 atoms, 384 k-points, spin-polarised): 73 s on 16 vCPUs (Intel Xeon)."]}}